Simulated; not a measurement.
{"subject": "a clean grain boundary", "material": "Nb (bcc)", "boundary": "Σ13 (431)[-111] symmetric tilt boundary", "method": "Plane-wave PAW DFT in our DFT code, at 0 K, without vibrations or spin–orbit coupling. The cell is a periodic bicrystal of 42 atoms, with two equivalent boundaries about 14 Å apart. r²SCAN relaxed its atoms (to 0.01 eV/Å, from a shaken start in place of the program's test for saddles) and its third vector, with the other two held at r²SCAN's bulk lattice. The boundary's energy is the bicrystal's excess over the perfect crystal, on the same k-points in the plane. The work of separation is the energy to part one boundary into two faces in the same repeat, so it has no plastic work and no larger reconstruction. The faces are as the cut leaves them, and may keep part of the boundary. r²SCAN relaxed the faces on a coarser mesh, and their energy is on the bicrystal's. The values in PBEsol and RPBE are single points on r²SCAN's structures, scaled evenly to each method's own bulk volume. The bicrystal's mesh has 120 k-points, a Gaussian smearing of 0.15 eV is extrapolated to none, and the smooth cutoff's middle is 450 eV in r²SCAN, 450 eV in PBEsol and 450 eV in RPBE. The search for lower electronic states was on for these energies.", "search": "Potentials only proposed the structures. 4,787 trials, many with annealing, varied the grains' slide and the boundary's number of atoms, in repeats of up to 3 coincidence cells. Most ran on the learned potential NEP89, and the learned potential PET-MAD ranked the best. The first two searches, which were independent, ended on the same energy. r²SCAN relaxed 4 candidates, and this is the lowest that ended soundly, or the simplest within 0.003 J/m² plus 0.7% of it. The cut is the weakest that the potential found among 21 flat and wavy ones.", "lab_check": "This sort missed its lab check, of clean boundaries in metals. The median of three of our higher-energy boundaries stood for a polycrystal. The energies were measured hot, and ours are at 0 K. Works of separation are unchecked.", "our_tests": "These are of samples from all our crystals. Of 62 boundaries searched again, about three times as long and from other seeds, 4 fell by 3 to 5% in energy and no other by over 1%. In 30, grains 1.7 times as thick changed the energy by 1.3% on average (at most 6.5%), and the excess volume by 0.03 Å (10% of its mean). Relaxing 13 again, with no symmetry and the program's own tolerances and test for saddles, left 12 within 0.5%, while one grain of the other transformed. On six, VASP's r²SCAN was within 3% of our DFT code's in the work of separation, and in the energy within 4%, or 0.003 J/m² for a twin of 0.02.", "doubts": ["Some of these results are doubtful; see the notes after them."], "geometry": {"relation": "The upper grain is the lower one turned by 180° about the boundary's normal.", "disorientation_deg": 27.8, "lower_grain's_directions": {"x": "[-111]", "y": "[2-57]"}, "r²SCAN_lattice_constants_A": [3.303, 3.303, 3.303], "in_series": ["symmetric tilt about [-111], at 27.8° (the tilt angle, which is 0° on (110))"]}, "boundary_energy_J_m2": {"r²SCAN": 1.034, "PBEsol": 1.123, "RPBE": 1.014}, "work_of_separation_J_m2": {"r²SCAN": 3.75, "PBEsol": 3.9, "RPBE": 3.19}, "agreement": "The methods agree on the sign of the boundary's energy, and span 11% of r²SCAN's value. The methods agree on the sign of the work of separation, and span 19% of r²SCAN's value.", "r²SCAN_plain_faces": {"about": "r²SCAN relaxed the perfect crystal's slab, 14 Å thick or more and in its smallest repeat, at the flat cut on this plane that the potential found weakest. Where the grains' planes differ, it's the mean of their two slabs. The work to those faces is the work of that cleaving less the boundary's energy.", "work_of_cleaving_the_perfect_crystal_J_m2": 4.78, "work_of_separation_to_those_faces_J_m2": 3.74}, "r²SCAN_form": {"about": "A bond joins atoms within 3.99 Å. An atom is disturbed if its nearest shells, of twelve or more atoms, lie, as a root mean square, over a tenth of the shortest bond from their places in either grain. A hole's radius is the distance from its middle to the nearest nucleus. Counts are for one boundary.", "excess_volume_A3_per_A2": 0.09, "repeat_in_coincidence_cells": 1, "repeat's_area_A2": 27.8, "the_boundary's_plane_is": "no mirror or glide plane", "disturbed_atoms_per_nm2": 28.8, "net_bonds_missing_per_nm2": 0.0, "bonds_cut_in_separation_per_nm2": 57.5, "shortest_distances_A": {"bicrystal": {"Nb–Nb": 2.54}, "bulk": {"Nb–Nb": 2.86}}, "roomiest_hole's_radius_A": {"bicrystal": 2.06, "bulk": 1.85}}, "r²SCAN_sites": {"about": "The 12 most disturbed of the boundary's unlike sites, and then the bulk's.", "columns": ["element", "height_over_the_boundary_A", "in_each_repeat", "bonds", "shortest_bond_A", "mean_bond_A", "voronoi_volume_A3", "bader_charge_e"], "rows": [["Nb", -0.34, 1, 14, 2.54, 3.12, 18.8, -0.03], ["Nb", 0.87, 1, 13, 2.56, 2.99, 16.8, -0.14], ["Nb", -1.22, 1, 13, 2.56, 3.0, 17.5, -0.08], ["Nb", -2.32, 1, 13, 2.54, 3.02, 17.4, -0.13], ["Nb", 1.1, 1, 14, 2.72, 3.05, 17.9, -0.02], ["Nb", 1.26, 1, 15, 2.72, 3.2, 20.2, 0.11], ["Nb", -1.32, 1, 15, 2.79, 3.16, 19.4, 0.08], ["Nb", 2.45, 1, 14, 2.64, 3.07, 18.0, 0.0], ["Nb", -2.87, 1, 15, 2.81, 3.13, 18.8, 0.09], ["Nb", 3.29, 1, 14, 2.69, 3.04, 17.8, 0.02], ["Nb", 3.6, 1, 14, 2.72, 3.07, 18.2, 0.0], ["Nb", 4.18, 1, 14, 2.68, 3.07, 18.2, 0.01], ["Nb", "bulk", null, 14, 2.86, 3.05, 18.0, 0.0]]}, "r²SCAN_other_forms": [{"repeat_in_coincidence_cells": 1, "boundary_energy_J_m2": 1.087, "excess_volume_A3_per_A2": 0.13}], "r²SCAN_structure": {"about": "The relaxed bicrystal, in Cartesian Å. One boundary lies at z = 13.69, and the other at about 0.", "cell": [[2.861, 0.0, 0.0], [0.954, 9.725, 0.0], [0.0, 0.0, 27.384]], "atoms": ["Nb 1.93 8.64 0.87", "Nb 2.93 1.55 1.10", "Nb 2.08 4.13 1.26", "Nb 1.12 6.68 2.45", "Nb 2.98 9.45 3.29", "Nb 1.06 2.37 3.60", "Nb 3.02 4.87 4.18", "Nb 2.04 7.46 5.06", "Nb 0.10 0.45 5.70", "Nb 2.04 3.08 6.19", "Nb 1.12 5.64 6.90", "Nb 2.99 8.26 7.65", "Nb 1.10 1.22 8.20", "Nb 3.03 3.81 8.78", "Nb 2.07 6.40 9.56", "Nb 1.04 9.01 10.15", "Nb 2.10 2.03 10.83", "Nb 1.25 4.65 11.37", "Nb 2.94 6.98 12.37", "Nb 1.88 9.68 12.48", "Nb 0.40 3.30 13.36", "Nb 1.89 1.08 14.57", "Nb 0.89 8.18 14.79", "Nb 1.73 5.60 14.95", "Nb 2.69 3.04 16.15", "Nb 0.83 0.27 16.98", "Nb 2.75 7.36 17.29", "Nb 0.79 4.86 17.87", "Nb 1.78 2.26 18.75", "Nb 3.71 9.28 19.39", "Nb 1.77 6.65 19.88", "Nb 2.69 4.08 20.59", "Nb 0.83 1.46 21.34", "Nb 2.72 8.50 21.89", "Nb 0.79 5.92 22.47", "Nb 1.74 3.32 23.26", "Nb 2.77 0.72 23.84", "Nb 1.71 7.70 24.52", "Nb 2.57 5.08 25.07", "Nb 0.87 2.74 26.06", "Nb 1.93 0.05 26.17", "Nb 3.41 6.43 27.05"]}, "notes_on_the_results": {"doubts": ["With all its atoms free, the cleaved cell's thin grains or its second boundary changed, and r²SCAN's work of separation was 3.75 J/m². So the half of it around that boundary was held, which can leave the work a few per cent high.", "The grains are distorted even in their middles (an atom's neighbours lie up to 0.13 Å from their places), so the two boundaries interact. ", "Its other forms may differ from it only in their grains' thickness.", "In r²SCAN the cleaved cell is spin-polarised."]}, "run_times": ["search for the boundary's low forms, on the learned potential NEP89 (in LAMMPS) and the learned potential PET-MAD, 2 runs: 839 to 871 s each on 16 vCPUs (AMD EPYC).", "r²SCAN relaxation of the bulk, in our DFT code (1 atoms): 16 s on 16 vCPUs (AMD EPYC).", "r²SCAN relaxation of one form of the boundary, with single points of it and of the perfect crystal, in our DFT code, 4 runs (40 to 42 atoms): 135 to 437 s each on 16 vCPUs (AMD EPYC, Intel Xeon).", "r²SCAN single points of the bicrystal and the perfect crystal, in our DFT code, 2 runs (40 to 42 atoms): 206 to 886 s each on 16 vCPUs (AMD EPYC, Intel Xeon).", "search for the weakest cut, on the learned potential PET-MAD, 2 runs (42 atoms): 30 to 45 s each on 16 vCPUs (AMD EPYC).", "r²SCAN relaxation and single point of the cleaved cell, in our DFT code, 2 runs (42 atoms): 1,396 to 2,301 s each on 16 vCPUs (Intel Xeon).", "PBEsol relaxation of the bulk, in our DFT code (1 atoms): 12 s on 16 vCPUs (AMD EPYC).", "PBEsol single points of the bicrystal and the perfect crystal, in our DFT code (42 atoms): 1,159 s on 16 vCPUs (Intel Xeon).", "PBEsol single point of the cleaved cell, in our DFT code (42 atoms): 152 s on 16 vCPUs (AMD EPYC).", "RPBE relaxation of the bulk, in our DFT code (1 atoms): 12 s on 16 vCPUs (AMD EPYC).", "RPBE single points of the bicrystal and the perfect crystal, in our DFT code (42 atoms): 1,173 s on 16 vCPUs (Intel Xeon).", "RPBE single point of the cleaved cell, in our DFT code (42 atoms): 232 s on 16 vCPUs (AMD EPYC).", "search for the perfect crystal's weakest flat cut, on the learned potential PET-MAD (22 atoms): 25 s on 8 vCPUs (AMD EPYC).", "r²SCAN relaxation and single point of the cleaved cell, in our DFT code (22 atoms): 1,210 s on 8 vCPUs (Intel Xeon)."]}